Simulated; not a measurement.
{"what": "Modifying a surface, as before an etch: O replaced by 2 F, on bare amorphous InGaZnO₄", "coverage": "7 exchanges in the cell, which is 6.0 per nm²", "series": "The coverage changes, through 1, 2, 4, 7 and 9 in the cell.", "method": "Plane-wave PAW DFT in our DFT code, with a smooth cutoff centred on 570 eV, a Γ-centred 2×2 mesh, a dipole correction, and Gaussian smearing of 0.02 eV, extrapolated to zero. Slabs and gases were relaxed in r²SCAN+rVV10. RPBE, rev-vdW-DF2 and HSE06 are single points on the r²SCAN+rVV10 structures and lattice, and of those only rev-vdW-DF2 has dispersion. The cell keeps the untreated lattice, so a modified layer can be strained. Energies have no zero-point, thermal or spin–orbit terms, and none is a barrier. Each slab's energy had a search for lower electronic states, spin-polarised ones included (a lighter one in HSE06). Each gas is the lowest of a few shapes, in each functional's own lowest spin, which needn't be the measured ground state.", "starting_surface": "Ga₁₂In₁₂Zn₁₂H₆O₅₁, over 116.4 Å². The slab was cut from a glass that the learned potential PET-MAD-S 1.6 quenched from the melt, and that r²SCAN+rVV10 relaxed to zero stress. Its lower part is held, and carries three split water molecules. That potential placed the water, and annealed the slab, and r²SCAN+rVV10 then chose among several forms. This is one patch of 1.2 nm² of one glass, whose sites differ from each other and from other patches'.", "search": "Basin hopping with short anneals, on the learned potentials PET-MAD-XS and PET-MAD-S (1.6), which have no spin, tried 12,413 structures, with the added atoms on the surface, in its bonds and beneath it. From the lowest, 200 more were tried on another learned potential. The lowest structures with other added elements were also tried here, first on a learned potential. The surface's own atoms could move, but none was added or lost beyond the exchange, which fixes only the net composition. A structure didn't count if a molecule had come off, if two like added atoms had bonded, if one lay among the held atoms, or if it stood over 6 Å above the starting top. DFT calculated 20 of them and relaxed 13, with PET-MAD-S choosing the optimiser's steps. The lowest in this cell needn't be the real surface's form, nor one that it can reach.", "known_errors": "This surface's values haven't been checked against measurements. On elemental metals, r²SCAN+rVV10 overbound 14 measured adatoms by a mean 12% of their bonds (0.41 eV), and RPBE erred by 5%. Against nine measured enthalpies of reactions among main-group gases, the bare electronic energies were off by a mean 2% (0.16 eV) in r²SCAN+rVV10, 8% in RPBE, 5% in rev-vdW-DF2 and 2% in HSE06. Against four of tungsten's fluorides, which also lack spin–orbit coupling, r²SCAN+rVV10 overbound by a mean 7% (0.9 eV). Removal energies haven't been checked against measurements, and aren't etch rates. They can jump by several eV between coverages, with how well the hole heals. Of about 1,600 whose remaining atoms another calculation also reached, a fifth were over 10% lower with the rest in its lowest known form. RPBE's removal energies can be far below the others'. In one test each on Si, TiN and HfO₂, relaxing the slabs in RPBE at its own volume raised them by 1, 5 and 19% (up to 0.65 eV), which closed under a fifth of that difference. A second search, twice as hard and from another seed, ended over 0.05 eV a cell above or below the first in 3 of 78 plain overlayers, and in 33 of 76 rebuilt layers. Those 33 differed by a median 3% of the mean reaction energy (0.04 eV), and four by over 10%. On the same structures and one k-point, VASP differed from our DFT code by a mean 0.7% in both 173 reaction energies (0.01 eV) and 100 removal energies (0.03 eV). Lower structures can still have been missed. A rebuilt layer's shift of levels depends on the structure that its search ended in, which all the methods share. In 76 such layers a second search moved it by a mean 22% (0.24 eV) in r²SCAN+rVV10, and by up to 2 eV, with a change of sign. It moved 78 plain overlayers' shifts by a mean 4%, and seven of those by 0.05 to 0.5 eV.", "lowest_structure_in_r²SCAN+rVV10": "Back bonds broken in the cell, besides those of the atoms that were exchanged: 0. Added atoms that lie beneath a neighbour: 4. New bonds among the surface's own atoms: 1 Zn–O.", "reaction_energies_eV (negative is downhill)": [{"reaction": "O(surface) + 2 HF(g) → 2 F(surface) + H₂O(g)", "mean_from_the_starting_surface": {"r²SCAN+rVV10": -1.9, "RPBE": -1.21, "rev-vdW-DF2": -1.53, "HSE06": -1.58}, "methods_on_its_sign": "they agree", "mean_from_4_to_7_in_the_cell": {"r²SCAN+rVV10": -1.67, "RPBE": -0.92, "rev-vdW-DF2": -1.27, "HSE06": -1.34}}, {"reaction": "O(surface) + F₂(g) → 2 F(surface) + 1/2 O₂(g)", "mean_from_the_starting_surface": {"r²SCAN+rVV10": -5.04, "RPBE": -4.24, "rev-vdW-DF2": -4.53, "HSE06": -4.77}, "methods_on_its_sign": "they agree"}], "taking_off_an_atom": {"about": "The energy to take one atom of the surface into the gas, alone or with ligands from within 5 Å. PET-MAD-S ranked up to 12 unlike atoms that have enough within that reach, mostly with only their own and the nearest others, and DFT relaxed what the easiest of those left behind. That had no further search, so each value is an upper bound on its reaction's energy in this cell. A lone atom was taken from a modified site. Bonds and moves are net changes, since a like atom can drop into the hole. Only these products were tried.", "from_this_surface": [{"leaves_as": "InF₃(g)", "its_unpaired_electrons_in_r²SCAN+rVV10": 0, "energy_eV": {"r²SCAN+rVV10": 5.58, "RPBE": 3.52, "rev-vdW-DF2": 4.68, "HSE06": 4.76}, "methods_on_the_sign": "they agree", "bonds_cut": {"In–O": 2, "Ga–F": 2, "Zn–F": 1}, "net_bonds_gained_by_the_rest": {"Ga–O": 1, "In–O": 1, "Ga–F": 1}, "its_ligands": "It had 3 of its 3 ligands already.", "atoms_tried": 2, "largest_move_of_the_rest_Å": 1.21}, {"leaves_as": "GaF₃(g)", "its_unpaired_electrons_in_r²SCAN+rVV10": 0, "energy_eV": {"r²SCAN+rVV10": 4.63, "RPBE": 2.25, "rev-vdW-DF2": 3.67, "HSE06": 3.56}, "methods_on_the_sign": "they agree", "bonds_cut": {"Ga–O": 1, "Ga–F": 1, "Zn–F": 2, "In–F": 1}, "net_bonds_gained_by_the_rest": {"Zn–O": 1, "In–F": -1, "Zn–F": -1}, "its_ligands": "It had 3 of its 3 ligands already.", "atoms_tried": 5, "largest_move_of_the_rest_Å": 1.38}, {"leaves_as": "ZnF₂(g)", "its_unpaired_electrons_in_r²SCAN+rVV10": 0, "energy_eV": {"r²SCAN+rVV10": 3.65, "RPBE": 1.92, "rev-vdW-DF2": 2.93, "HSE06": 2.82}, "methods_on_the_sign": "they agree", "bonds_cut": {"Zn–O": 2, "Zn–F": 1, "Ga–F": 2}, "net_bonds_gained_by_the_rest": {"Ga–O": 1, "Zn–O": -2}, "its_ligands": "It had 2 of its 2 ligands already.", "atoms_tried": 4, "largest_move_of_the_rest_Å": 1.2}]}, "the_modified_layer": {"about": "All in r²SCAN+rVV10, as means over each group. For the surface's own atoms, two numbers are the values before and after the modification. Bonds are judged by distance. A back bond joins two of the starting surface's atoms, other than H and terminal groups, and counts as broken once it's 25% longer or another atom has gone into it. ICOHP (more negative for a stronger covalent bond, and not a bond energy) and the bond order ICOBI come from our DFT code's own, still provisional projection, and compare only between bonds of the same elements. Bader's charges are left out where their basins are in doubt. Löwdin's depend on the projection, and show only trends.", "added_atoms": [{"atoms": "3 F, bonded to 1 Ga and 1 Zn", "height_over_those_Å": 0.78, "Bader_charge_e": -0.75, "Löwdin_charge_e": -0.55, "F–Zn": {"length_Å": 2.113, "range_Å": [2.0, 2.26], "ICOHP_eV": -1.09, "ICOBI": 0.13}, "F–Ga": {"length_Å": 1.847, "ICOHP_eV": -5.75, "ICOBI": 0.5}}, {"atoms": "2 F, bonded to 1 Ga and 1 In, with at least one of those over 0.6 Å above it", "height_over_those_Å": 0.25, "Bader_charge_e": -0.77, "Löwdin_charge_e": -0.48, "F–In": {"length_Å": 2.18, "range_Å": [2.14, 2.22], "ICOHP_eV": -3.0, "ICOBI": 0.28}, "F–Ga": {"length_Å": 1.897, "range_Å": [1.87, 1.93], "ICOHP_eV": -4.84, "ICOBI": 0.42}}, {"atoms": "2 F, bonded to 2 Ga", "height_over_those_Å": 1.05, "Bader_charge_e": -0.75, "Löwdin_charge_e": -0.45, "F–Ga": {"length_Å": 1.948, "range_Å": [1.9, 2.0], "ICOHP_eV": -4.26, "ICOBI": 0.38}}, {"atoms": "2 F, bonded to 1 Ga and 1 In", "height_over_those_Å": 1.09, "Bader_charge_e": -0.74, "Löwdin_charge_e": -0.46, "F–In": {"length_Å": 2.112, "range_Å": [2.09, 2.14], "ICOHP_eV": -3.47, "ICOBI": 0.35}, "F–Ga": {"length_Å": 1.915, "range_Å": [1.85, 1.98], "ICOHP_eV": -4.65, "ICOBI": 0.42}}, {"atoms": "1 F, bonded to 2 Zn", "height_over_those_Å": 1.06, "Bader_charge_e": -0.75, "Löwdin_charge_e": -0.71, "F–Zn": {"length_Å": 1.981, "ICOHP_eV": -1.51, "ICOBI": 0.18}}, {"atoms": "1 F, bonded to 1 Ga and 1 Zn, with at least one of those over 0.6 Å above it", "height_over_those_Å": -0.15, "Bader_charge_e": -0.78, "Löwdin_charge_e": -0.55, "F–Ga": {"length_Å": 1.898, "ICOHP_eV": -4.91, "ICOBI": 0.41}, "F–Zn": {"length_Å": 1.989, "ICOHP_eV": -1.23, "ICOBI": 0.13}}, {"atoms": "1 F, bonded to 2 In and 1 Zn, with at least one of those over 0.6 Å above it", "height_over_those_Å": 0.02, "Bader_charge_e": -0.79, "Löwdin_charge_e": -0.56, "F–In": {"length_Å": 2.291, "range_Å": [2.13, 2.46], "ICOHP_eV": -2.55, "ICOBI": 0.23}, "F–Zn": {"length_Å": 2.016, "ICOHP_eV": -1.02, "ICOBI": 0.11}}, {"atoms": "1 F, bonded to 3 Zn", "height_over_those_Å": 0.54, "Bader_charge_e": -0.76, "Löwdin_charge_e": -0.71, "F–Zn": {"length_Å": 2.074, "range_Å": [2.02, 2.17], "ICOHP_eV": -1.17, "ICOBI": 0.13}}, {"atoms": "1 F, bonded to 1 In and 1 Zn", "height_over_those_Å": 0.7, "Bader_charge_e": -0.73, "Löwdin_charge_e": -0.56, "F–In": {"length_Å": 2.041, "ICOHP_eV": -4.54, "ICOBI": 0.47}, "F–Zn": {"length_Å": 2.087, "ICOHP_eV": -1.03, "ICOBI": 0.12}}], "lowest_and_highest_added_atom_over_the_starting_top_Å": [-3.7, -0.05], "mean_distance_to_the_nearest_like_added_atom_Å": {"F": 2.69}, "the_surface's_atoms": [{"atoms": "2 Ga, bonded to 1 F of the added atoms", "rise_Å": -0.09, "Bader_charge_e": [1.94, 2.0], "change_of_Löwdin_charge_e": 0.07, "back_bonds_an_atom": {"before": 4.5, "kept": 3.5, "lost_in_the_exchange": 1.0}, "kept_back_bonds": {"to": "O", "length_Å": [1.921, 1.878], "ICOHP_eV": [-5.27, -5.83], "ICOBI": [0.545, 0.605]}}, {"atoms": "3 Ga, bonded to 2 F of the added atoms", "rise_Å": -0.16, "Bader_charge_e": [1.93, 2.04], "change_of_Löwdin_charge_e": 0.09, "back_bonds_an_atom": {"before": 4.0, "kept": 3.0, "lost_in_the_exchange": 1.0}, "kept_back_bonds": {"to": "O", "length_Å": [1.876, 1.903], "ICOHP_eV": [-5.59, -5.33], "ICOBI": [0.59, 0.555]}}, {"atoms": "1 Ga, bonded to 4 F of the added atoms", "rise_Å": 0.44, "Bader_charge_e": [1.89, 2.14], "change_of_Löwdin_charge_e": 0.25, "back_bonds_an_atom": {"before": 4.0, "kept": 1.0, "lost_in_the_exchange": 3.0}, "kept_back_bonds": {"to": "O", "length_Å": [1.951, 1.864], "ICOHP_eV": [-3.93, -5.43], "ICOBI": [0.419, 0.576]}}, {"atoms": "2 In, bonded to 1 F of the added atoms", "rise_Å": -0.15, "Bader_charge_e": [1.92, 1.97], "change_of_Löwdin_charge_e": 0.04, "back_bonds_an_atom": {"before": 4.5, "kept": 4.0, "lost_in_the_exchange": 0.5}, "kept_back_bonds": {"to": "O", "length_Å": [2.12, 2.096], "ICOHP_eV": [-4.28, -4.43], "ICOBI": [0.522, 0.52]}}, {"atoms": "1 In, bonded to 2 F of the added atoms", "rise_Å": -0.04, "Bader_charge_e": [1.94, 2.06], "change_of_Löwdin_charge_e": 0.08, "back_bonds_an_atom": {"before": 5.0, "kept": 4.0, "lost_in_the_exchange": 1.0}, "kept_back_bonds": {"to": "O", "length_Å": [2.156, 2.173], "ICOHP_eV": [-3.75, -3.58], "ICOBI": [0.461, 0.418]}}, {"atoms": "1 In, bonded to 3 F of the added atoms", "rise_Å": -0.31, "Bader_charge_e": [1.84, 2.06], "change_of_Löwdin_charge_e": 0.14, "back_bonds_an_atom": {"before": 4.0, "kept": 2.0, "lost_in_the_exchange": 2.0}, "kept_back_bonds": {"to": "O", "length_Å": [2.184, 2.08], "ICOHP_eV": [-3.42, -4.31], "ICOBI": [0.43, 0.522]}}, {"atoms": "2 Zn, bonded to 2 F of the added atoms", "rise_Å": 0.28, "Bader_charge_e": [1.28, 1.39], "change_of_Löwdin_charge_e": 0.05, "back_bonds_an_atom": {"before": 3.5, "kept": 2.5, "lost_in_the_exchange": 1.0}, "kept_back_bonds": {"to": "O", "length_Å": [1.986, 1.978], "ICOHP_eV": [-1.72, -1.7], "ICOBI": [0.227, 0.224]}}, {"atoms": "1 Zn, bonded to 3 F of the added atoms", "rise_Å": 0.12, "Bader_charge_e": [1.33, 1.46], "change_of_Löwdin_charge_e": 0.06, "back_bonds_an_atom": {"before": 3.0, "kept": 1.0, "lost_in_the_exchange": 2.0, "new": {"O": 1.0}}, "kept_back_bonds": {"to": "O", "length_Å": [1.963, 2.021], "ICOHP_eV": [-1.77, -1.69], "ICOBI": [0.223, 0.235]}}, {"atoms": "1 Zn, bonded to 4 F of the added atoms", "rise_Å": 0.61, "Bader_charge_e": [1.28, 1.5], "change_of_Löwdin_charge_e": 0.06, "back_bonds_an_atom": {"before": 3.0, "kept": 1.0, "lost_in_the_exchange": 2.0, "new": {"O": 1.0}}, "kept_back_bonds": {"to": "O", "length_Å": [1.939, 2.242], "ICOHP_eV": [-1.95, -0.86], "ICOBI": [0.277, 0.114]}}], "broken_back_bonds_in_the_cell": 0}, "levels_eV": {"about": "The edges are the highest filled and lowest empty levels on the mesh, from the vacuum over the top face. The whole slab's are often states of its untreated back, so the upper half's take only levels with a third or more of their weight above about the starting slab's middle, and can jump by 1 eV or more as a level crosses that share. They are a thin slab's, which may be surface states, and aren't the bulk's ionisation energy or electron affinity.", "edges": {"r²SCAN+rVV10": {"before": {"whole_slab": [-7.22, -5.3], "upper_half": [-7.22, -5.3]}, "after": {"whole_slab": [-7.81, -5.51], "upper_half": [-7.81, -5.51]}}, "HSE06": {"before": {"whole_slab": [-8.01, -4.99], "upper_half": [-8.01, -4.99]}, "after": {"whole_slab": [-8.62, -5.22], "upper_half": [-8.62, -5.22]}}}, "rise_of_the_vacuum_level_over_the_held_atoms'_potential": {"r²SCAN+rVV10": 0.29, "RPBE": 0.32, "rev-vdW-DF2": 0.33, "HSE06": 0.3}}, "other_structures": {"others_that_r²SCAN+rVV10_relaxed_to_within_0.01_to_0.2_eV_a_cell": 1, "some_with_other_sites_or_bonds (which needn't be the next lowest)": [{"r²SCAN+rVV10_energy_above_this_one_eV_a_cell": 0.13, "added_atoms": "2 F bonded to 1 Ga and 1 In; 2 F bonded to 1 Ga and 1 Zn; 2 F bonded to 2 Ga; 1 F bonded to 1 Ga; 1 F bonded to 1 Ga and 1 In, with at least one of those over 0.6 Å above it; 1 F bonded to 1 Ga and 1 Zn, with at least one of those over 0.6 Å above it; 1 F bonded to 1 Ga, 1 In and 1 Zn, with at least one of those over 0.6 Å above it; 1 F bonded to 1 In and 1 Zn; 1 F bonded to 2 In and 1 Zn, with at least one of those over 0.6 Å above it; 1 F bonded to 2 Zn; 1 F bonded to 3 Zn. Broken bonds of the surface's own: 1. New ones: 2."}]}, "structure": {"about": "Relaxed in r²SCAN+rVV10, in Cartesian Å, and without its 37 deepest atoms.", "cell": [[10.829, 0.0, 0.0], [0.318, 10.751, 0.0], [0.0, 0.0, 31.0]], "added": ["F 7.45 7.76 13.30", "F 10.98 10.21 13.26", "F 0.57 4.26 13.02", "F 8.19 10.17 12.74", "F 7.31 5.18 12.46", "F 8.85 2.63 12.30", "F 2.54 1.02 12.19", "F 3.57 3.60 12.19", "F 5.10 8.61 12.13", "F 2.33 8.83 11.83", "F 6.26 10.67 11.17", "F 1.02 6.85 10.52", "F 8.38 0.86 10.36", "F 5.66 8.65 9.66"], "others": ["O 10.23 6.84 12.68", "Zn 0.26 8.48 12.35", "Ga 8.45 6.66 12.09", "Zn 9.43 0.46 12.03", "Ga 6.87 9.10 11.98", "In 1.60 2.81 11.93", "Ga 10.95 5.49 11.54", "O 0.19 1.47 11.21", "Ga 8.03 3.82 11.18", "Zn 1.61 10.56 11.05", "O 6.39 3.04 10.94", "O 9.20 5.30 10.92", "O 7.80 7.94 10.86", "O 10.65 9.56 10.81", "Ga 4.62 3.43 10.68", "O 1.24 4.34 10.55", "Zn 3.85 8.69 10.48", "O 4.25 1.85 9.81", "In 6.44 1.33 9.63", "O 4.24 4.79 9.56", "O 2.77 10.28 9.44", "O 8.74 3.32 9.38", "In 10.31 2.01 9.35", "In 2.31 5.60 9.22", "O 7.11 5.71 9.16", "Ga 7.12 7.57 9.13", "Ga 10.26 9.20 9.09", "O 3.31 7.46 8.96", "Ga 2.88 1.23 8.76", "Ga 8.69 4.99 8.53", "O 1.38 2.31 8.43", "O 10.03 0.17 8.42", "O 8.81 8.24 8.31", "Zn 5.71 4.59 8.25", "O 10.42 5.45 8.16", "O 6.58 0.10 7.99", "Zn 2.42 8.98 7.97", "O 6.47 2.80 7.96", "O 0.61 8.40 7.91", "O 6.29 7.77 7.38", "Zn 4.38 7.15 7.38", "O 2.18 5.18 7.18", "O 3.68 0.93 7.12", "In 0.57 3.85 6.89", "In 10.23 7.10 6.84", "In 7.68 9.35 6.78", "Zn 8.08 2.97 6.75", "O 9.91 2.41 6.73", "Ga 10.22 0.60 6.68"]}, "beyond_DFT": {"method": "The RPA is exact exchange and the random-phase approximation's correlation on PBEsol's orbitals, in our DFT code, as single points without spin on the r²SCAN+rVV10 structures, and rSE adds renormalised single excitations. The slabs have one shifted k-point, or 2×2 where that needed a large correction, and 10 Å or more of vacuum, and the response a cutoff of 200 eV, with our DFT code's own corrections for the mesh and that cutoff. A 2×2 mesh moved three such energies by at most 2%, and six with large corrections by 1 to 22% (about 0.02 eV at most). 400 eV moved three on Si(100) by about 1%. These values haven't been checked against measurements.", "k_mesh": "1×1", "reaction": "O(surface) + 2 HF(g) → 2 F(surface) + H₂O(g)", "mean_from_the_starting_surface_eV": {"RPA": -1.62, "RPA+rSE": -1.84}}, "run_times": ["r²SCAN+rVV10 relaxation of the starting surface in our DFT code, with other functionals' single points (93 atoms): 1,005 s on 16 vCPUs (Intel Xeon).", "r²SCAN+rVV10 relaxations of a gas in our DFT code, with other functionals' single points, 7 runs (2 to 4 atoms): 88 to 1,851 s each on 8 vCPUs (AMD EPYC, Intel Xeon).", "relaxations with the treatment undone, on the learned potential PET-MAD-S (1.6): 167 s on 16 vCPUs (Intel Xeon).", "HSE06 single points in our DFT code, from r²SCAN+rVV10's states (93 atoms): 36 s on one H200.", "basin hopping on the learned potentials PET-MAD-XS and PET-MAD-S (1.6), 2 runs (100 atoms): 1,709 to 2,196 s each on 16 vCPUs (AMD EPYC, Intel Xeon).", "random changes to structures, with no calculation: 6 s on 4 vCPUs (Intel Xeon).", "relaxations with a learned potential, and not DFT, 3 runs (100 atoms): 2 to 9 s each on one shared H100.", "r²SCAN+rVV10 relaxations of a coverage's candidates in our DFT code, with other functionals' single points (100 atoms): 2,398 s on 16 vCPUs (Intel Xeon).", "r²SCAN+rVV10 relaxations of the surfaces that products leave behind, in our DFT code, with other functionals' single points (96 atoms): 1,343 s on 16 vCPUs (AMD EPYC).", "HSE06 single points in our DFT code, from r²SCAN+rVV10's states (96 atoms): 5,670 s on 32 vCPUs (Intel Xeon).", "the RPA on PBEsol's orbitals, in our DFT code, 2 runs (3 to 100 atoms): 14 to 47 s each on one H100.", "the RPA on PBEsol's orbitals, in our DFT code, 2 runs (2 to 93 atoms): 10 to 44 s each on one H200."]}